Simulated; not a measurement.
{"formula": "Co2Ti3Sb(PO4)6", "space_group": "P1", "property": "effective masses", "method": {"name": "r²SCAN+U without spin–orbit coupling or phonons, as the bare bands' conductivity masses, averaged over each edge's carriers at 300 K", "program": "The DFT code and BoltzTraP2 26.3.1"}, "notes": ["A carrier's mass is the harmonic mean over directions.", "The distance to the next band is the least at one k-point, among the states within 0.1 eV of the edge.", "A density-of-states mass is that of one band with both spins which would hold as many carriers.", "The moments are held in their order, which a real crystal may have lost at 300 K. Another order, even of nearly the same energy, can halve or double a heavy mass.", "Values are capped at 50 mₑ. A heavier mass is only rough, and the interpolation's noise can make it far too light.", "These masses can depend strongly on the U, and with the same U two codes differed by a quarter in one of our tests. Real carriers in such a crystal may hop as small polarons, which are left out.", "Coordinates of k are in the reciprocal axes of the conventional cell.", "The remaining notes are on the crystal's structure and ground state.", "In our tests on oxides, the gap in r²SCAN with a U missed measured ones by 0.5 eV on average, and was about as often too wide as too narrow.", "r²SCAN+U can choose the wrong magnetic order, or give one to a crystal that really has none.", "With a U, an order of the d orbitals can distort a crystal far more than it really does."], "caution": "Some of these results are doubtful; see the notes after them.", "structure": {"cell": {"a": 8.418, "b": 8.433, "c": 8.46, "alpha": 62.15, "beta": 62.14, "gamma": 62.23}, "sites": [["Co", "1a", 0, 0, 0], ["Co", "1a", 0.4906, 0.5005, 0.5012], ["Ti", "1a", 0.3466, 0.3483, 0.3509], ["Ti", "1a", 0.6453, 0.6472, 0.6414], ["Ti", "1a", 0.8555, 0.8538, 0.856], ["Sb", "1a", 0.157, 0.1559, 0.1474], ["P", "1a", 0.047, 0.749, 0.4529], ["P", "1a", 0.2465, 0.5568, 0.9254], ["P", "1a", 0.4575, 0.049, 0.7431], ["P", "1a", 0.5564, 0.928, 0.2441], ["P", "1a", 0.7441, 0.4556, 0.0452], ["P", "1a", 0.9298, 0.2464, 0.5594], ["O", "1a", 0.0526, 0.9109, 0.2614], ["O", "1a", 0.0877, 0.7511, 0.9327], ["O", "1a", 0.0988, 0.3118, 0.4914], ["O", "1a", 0.1801, 0.4288, 0.9084], ["O", "1a", 0.2382, 0.5915, 0.437], ["O", "1a", 0.2652, 0.0531, 0.9037], ["O", "1a", 0.311, 0.4772, 0.0944], ["O", "1a", 0.4057, 0.598, 0.7342], ["O", "1a", 0.4223, 0.9189, 0.1789], ["O", "1a", 0.4408, 0.2406, 0.5862], ["O", "1a", 0.4847, 0.0965, 0.3074], ["O", "1a", 0.5111, 0.8892, 0.6707], ["O", "1a", 0.5845, 0.4364, 0.2346], ["O", "1a", 0.5923, 0.7357, 0.4034], ["O", "1a", 0.6198, 0.0044, 0.8099], ["O", "1a", 0.6762, 0.512, 0.8814], ["O", "1a", 0.7377, 0.4053, 0.5941], ["O", "1a", 0.7514, 0.9307, 0.0862], ["O", "1a", 0.8082, 0.6185, 0.0052], ["O", "1a", 0.887, 0.6785, 0.5012], ["O", "1a", 0.9059, 0.2643, 0.0493], ["O", "1a", 0.9277, 0.1804, 0.4231], ["O", "1a", 0.9333, 0.0874, 0.7527], ["O", "1a", 0.9995, 0.8119, 0.6186]], "relaxed_in": "r²SCAN+U (U = 2.3 eV on Co and 1.4 eV on Ti)", "starting_structure": "a calculated one from the Alexandria database"}, "values": {"electron_mass_mₑ": 37, "electron_masses_by_direction_mₑ": {"at 6° from [111]": 19, "at 7° from [1−10]": "over 50", "at 16° from the normal to the ab plane": "over 50"}, "electron_density_of_states_mass_mₑ": 14, "effective_density_of_conduction_states_at_300_K_per_cm3": 1.3e+21, "conduction_bottom_at": "Γ", "distance_to_the_next_conduction_band_of_its_spin_eV": 0.13, "distance_to_the_conduction_bottom_of_the_other_spin_eV": 0.0, "hole_mass_mₑ": "over 50", "hole_masses_by_direction_mₑ": {"at 13° from b": 49, "at 20° from [01−1]": "over 50", "at 11° from the normal to the bc plane": "over 50"}, "hole_density_of_states_mass_mₑ": 12, "effective_density_of_valence_states_at_300_K_per_cm3": 1.1e+21, "valence_top_at": "zone-boundary point k = (0, 0, 0.5)", "distance_to_the_next_valence_band_of_its_spin_eV": 1.11, "distance_to_the_valence_top_of_the_other_spin_eV": 1.14}, "ground_state": {"method": "r²SCAN+U", "program": "dft", "energy_above_hull_meV_per_atom": 58, "magnetic_order": "ferrimagnetic", "kind_of_order_is_decided_in_this_method": false}, "notes_on_the_results": {"notes": ["Electrons, whose edge lies at Γ: 18.7 mₑ at 6° from [111], 63 at 7° from [1−10] and 80 at 16° from the normal to the ab plane, with a harmonic mean of 36.7. Their density-of-states mass, that of one band with both spins which would hold as many carriers as all their valleys do, is 13.6 mₑ. At the edge's own wavevector, the next band of its spin lies 0.20 eV higher. Among the states within 0.1 eV of the edge, that vertical distance falls to about 0.13 eV. The other spin's edge lies at about the same level.", "Holes, whose edge lies at the zone-boundary point k = (0, 0, 0.5): 48.8 mₑ at 13° from b, 170 at 20° from [01−1] and 460 at 11° from the normal to the bc plane, with a harmonic mean of 100. Their density-of-states mass, that of one band with both spins which would hold as many carriers as all their valleys do, is 12.3 mₑ. At the edge's own wavevector, the next band of its spin lies 1.16 eV lower. Among the states within 0.1 eV of the edge, that vertical distance falls to about 1.11 eV. The other spin's edge lies about 1.14 eV lower.", "The gap of these bands, 0.66 eV, is well under HSE06's, 1.57, but HSE06 can overstate the gaps of such compounds, so either may be the nearer.", "The remaining notes are on the crystal's structure and ground state.", "The crystal's relaxation began in space group R3 with 36 atoms in the primitive cell, and didn't keep that symmetry.", "The magnetic order is undecided, since the lowest states are too close to rank with confidence."], "on_the_method": {"known_error": "We have no test on magnets or on bands as narrow as its electrons' and holes', whose masses depend strongly on the functional and the U, and whose real carriers often hop as small polarons."}}, "run_times": {"this_property": ["r²SCAN+U single point with band energies, 4 runs (36 atoms, 144 k-points, spin-polarised): from 2.6 min (bands at 63 k-points) to 7.8 min (bands at 320 k-points) on 16 vCPUs (AMD EPYC), summing to 21 min.", "BoltzTraP2, band interpolation and Boltzmann transport (36 atoms, 9 bands, 106 irreducible k-points): 4 s on 4 vCPUs (AMD EPYC).", "Together these used 5.5 vCPU-hours."]}}